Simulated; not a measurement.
{"material": "amorphous SiO₂/largely crystalline HfO₂ with an oxide layer of 75% Na and 25% Ga", "family": "dipole layers between amorphous silica and largely crystalline hafnia", "design": {"dopant": "Ga", "codopant": "Na", "share": 75}, "added_cations_1e14_per_cm2": {"Ga": 1.81, "Na": 5.44}, "method": "Learned potentials made this structure. NEP89 quenched the two films, and PET-MAD relaxed them, and then, with every mass set to 25 u, melted the middle of the stack at 5000 K, held it at 3200 K for 4.5 ps, cooled it to 1400 K in 9 ps and then to 100 K, and relaxed it. r²SCAN at 500 eV (PAW, Γ point, dipole correction) then relaxed it for up to 12 steps, towards 0.12 eV/Å. Atoms tagged 0 stayed where the potentials put them, and those tagged 2 moved as one body. The undoped stacks' and crystalline oxides' values were calculated beforehand in the DFT code, with the same PAW files. A threshold shift is the vacuum step of a blank, which is the same stack with a layer of HfO₂, less this stack's.", "check_against_measurements": "This method missed its check: for six elements, differences between mean shifts were 0.32 V off, where 0.25 was allowed and predicting no change gives 0.44. That supports a large change's direction, and not its size. The other quantities are unchecked. No measured shift was compared for Ga. No measured shift was compared for Na.", "limits": "There is no silicon channel, gate metal or fixed charge, and the layer was put at the interface by hand. The potentials have no explicit long-range electrostatics. PET-MAD's energies favour large dipoles more than r²SCAN's do, so it probably exaggerates differences between layers. The slab's free faces can set its gap. The melt's height is fixed by an assumed volume for each oxide, which the added thickness mostly repeats.", "note": "This is one small glass. Its step scatters from glass to glass by 0.6 to 1.2 V, depending on the layer, so only the mean of many is a prediction. A state's shares are as the DFT code divides it among the atoms, and another division would give other shares.", "zero_of_the_shifts": "The blank only adds HfO₂ to HfO₂, which should shift nothing, yet its vacuum step lies 0.26 ± 0.05 V from that of the stack with no layer, for an unknown cause. So the zero of these shifts is unsure by about that much, and those from the blank were mostly more negative than the measured ones.", "threshold_shift_of_all_cells_V": {"mean": -1.174, "standard_error": 0.081, "cells": 125, "mean_from_the_stack_with_no_layer": -0.91}, "r2SCAN": {"vacuum_step_hafnia_less_silica_eV": 0.25, "slab_gap_eV": 3.255, "highest_filled_state_shares": {"O": 0.92, "Si": 0.0, "Hf": 0.07, "Ga": 0.0, "Na": 0.01}, "lowest_empty_state_shares": {"O": 0.66, "Si": 0.25, "Hf": 0.01, "Ga": 0.01, "Na": 0.07}, "threshold_shift_V": -1.046, "largest_force_left_eV_per_angstrom": 0.212, "dopants": {"Ga": {"effective_coordination_number": 3.91, "oxygen_bond_angstrom": 1.848, "share_of_its_oxygens_on_Si": 0.5, "share_of_its_oxygens_on_Hf": 0.62}, "Na": {"effective_coordination_number": 4.32, "oxygen_bond_angstrom": 2.438, "share_of_its_oxygens_on_Si": 0.55, "share_of_its_oxygens_on_Hf": 0.45}}, "Si_O_Si_bridges": 45, "oxygens_on_one_Si": 6, "O_O_bonds": 0}, "structure_from_the_learned_potentials": {"cell_angstrom": [10.5, 10.5, 28.0], "elements": "O Si O O Si O O O Si O O O Si Si O O Si O O Si Si Si O O O O O O O Si Si O O Si O Si Si O Si O O O O O O O Si O O Si O Si O Si O Si O O O Si O O O Si O O Si Si O O O O O O Hf O O Hf O Hf O Hf O O Hf O O O O O O Hf O O Hf Hf O O Hf O Hf O O O O O O Hf Hf Hf O Hf O Hf Hf O Hf O O O O Hf O O O Hf Hf O O Hf O O O Hf O O Hf O O O Hf O O O Ga Na O O Na Ga O Na O Na O O Na Na", "tags": "11101001111001111000000001101101110011010000100011111010011010010000101122212222121121212211212111112211211111222112112211221221122212111222122111111111111111", "positions_angstrom": [[0.705, 8.504, 12.197], [9.797, 9.411, 12.038], [5.938, 6.124, 9.046], [5.727, 4.44, 7.224], [4.31, 6.534, 12.993], [9.86, 3.636, 5.825], [4.069, 10.345, 7.563], [7.321, 7.873, 10.267], [0.877, 1.464, 11.77], [6.889, 3.879, 9.623], [5.521, 7.367, 12.176], [3.89, 1.062, 5.221], [5.192, 7.603, 6.009], [5.923, 0.991, 10.897], [0.97, 4.641, 9.873], [3.246, 5.737, 9.083], [1.62, 5.957, 9.136], [2.062, 2.992, 5.573], [9.553, 6.292, 5.983], [6.739, 4.906, 8.382], [4.602, 10.347, 6.018], [10.162, 10.208, 6.451], [0.714, 2.523, 7.761], [4.682, 3.587, 5.137], [3.867, 2.398, 7.479], [8.729, 8.939, 13.064], [2.312, 0.957, 12.29], [0.279, 1.008, 5.653], [8.899, 2.251, 9.061], [8.444, 8.62, 9.323], [3.622, 2.554, 5.86], [1.4, 7.226, 10.126], [4.836, 1.53, 11.997], [5.862, 8.302, 10.891], [6.201, 0.14, 6.186], [4.479, 6.776, 8.852], [1.335, 7.091, 11.77], [0.607, 1.373, 10.17], [4.22, 1.172, 8.505], [3.167, 1.152, 9.665], [7.399, 4.626, 5.249], [4.439, 8.884, 5.311], [8.222, 4.952, 7.696], [5.248, 6.187, 5.214], [5.668, 1.293, 9.301], [1.017, 6.368, 7.69], [5.783, 4.693, 5.632], [9.318, 7.638, 8.318], [0.368, 5.781, 12.094], [0.14, 4.367, 11.292], [4.041, 10.189, 13.893], [3.719, 1.088, 13.167], [10.252, 0.475, 12.383], [8.778, 4.847, 6.149], [5.973, 9.887, 11.156], [7.301, 9.563, 6.688], [8.658, 9.953, 5.91], [0.833, 3.1, 12.086], [2.845, 6.862, 12.269], [10.303, 7.266, 7.074], [7.33, 1.809, 11.166], [10.142, 0.188, 8.005], [4.367, 7.405, 7.379], [8.051, 2.948, 10.25], [7.586, 9.566, 8.291], [0.325, 8.695, 6.42], [10.347, 1.604, 8.772], [0.586, 2.57, 6.145], [9.095, 3.952, 11.04], [6.732, 8.081, 6.286], [9.422, 9.33, 10.41], [4.554, 8.034, 9.897], [8.752, 9.526, 20.849], [5.252, 6.803, 21.048], [1.753, 8.278, 22.434], [9.259, 4.343, 14.517], [3.494, 1.882, 22.858], [10.499, 0.441, 21.328], [5.245, 4.274, 20.852], [10.499, 5.69, 21.335], [3.493, 5.21, 19.167], [5.254, 8.277, 22.438], [3.614, 0.285, 19.203], [6.868, 0.389, 19.161], [7.0, 0.439, 21.335], [5.065, 2.652, 18.155], [6.998, 1.879, 22.863], [2.492, 8.22, 16.073], [0.002, 9.573, 22.801], [1.75, 6.803, 21.046], [8.491, 8.682, 16.591], [8.799, 4.669, 18.699], [1.749, 1.554, 21.042], [0.024, 8.336, 18.383], [8.746, 3.026, 22.439], [1.738, 9.231, 18.681], [1.733, 5.836, 17.222], [7.056, 6.311, 14.976], [3.528, 1.372, 17.576], [5.235, 0.349, 17.011], [1.747, 3.025, 22.435], [7.005, 9.573, 22.811], [4.238, 7.176, 14.468], [5.429, 5.894, 17.264], [3.502, 7.133, 22.858], [1.899, 0.171, 17.252], [5.208, 8.394, 16.548], [7.017, 7.343, 16.679], [7.75, 4.529, 15.563], [3.524, 6.483, 16.555], [10.499, 1.878, 22.859], [3.5, 5.69, 21.333], [8.751, 6.804, 21.047], [0.239, 1.554, 17.404], [1.566, 4.531, 18.636], [8.749, 1.556, 21.046], [8.823, 9.444, 18.481], [7.553, 3.424, 17.564], [3.504, 9.575, 22.809], [0.003, 7.131, 22.862], [6.225, 3.275, 15.126], [6.824, 1.543, 17.557], [5.257, 9.524, 20.853], [5.25, 1.552, 21.049], [7.001, 5.407, 19.33], [8.753, 8.277, 22.436], [6.999, 5.689, 21.336], [3.506, 8.196, 18.665], [0.131, 1.622, 15.557], [3.499, 0.44, 21.332], [6.99, 4.321, 22.812], [1.756, 9.524, 20.848], [8.69, 0.732, 17.321], [5.246, 3.027, 22.437], [6.972, 8.305, 18.644], [0.034, 0.243, 19.168], [5.203, 9.276, 18.585], [8.741, 4.276, 20.854], [7.004, 7.129, 22.863], [1.747, 4.274, 20.852], [5.318, 4.546, 18.705], [10.492, 4.321, 22.809], [3.495, 4.324, 22.81], [2.143, 2.768, 17.769], [3.925, 8.916, 15.172], [2.394, 9.632, 9.988], [10.48, 5.636, 19.289], [3.5, 4.775, 15.594], [0.876, 3.521, 14.659], [4.606, 3.844, 14.502], [10.265, 3.358, 18.208], [10.476, 7.096, 16.492], [3.57, 2.316, 14.187], [7.951, 6.877, 13.064], [8.504, 5.858, 17.118], [4.586, 4.951, 12.944], [3.479, 3.174, 10.781], [9.22, 10.419, 14.878]]}, "structure_after_r2SCAN": {"cell_angstrom": [10.5, 10.5, 28.0], "elements": "O Si O O Si O O O Si O O O Si Si O O Si O O Si Si Si O O O O O O O Si Si O O Si O Si Si O Si O O O O O O O Si O O Si O Si O Si O Si O O O Si O O O Si O O Si Si O O O O O O Hf O O Hf O Hf O Hf O O Hf O O O O O O Hf O O Hf Hf O O Hf O Hf O O O O O O Hf Hf Hf O Hf O Hf Hf O Hf O O O O Hf O O O Hf Hf O O Hf O O O Hf O O Hf O O O Hf O O O Ga Na O O Na Ga O Na O Na O O Na Na", "tags": "11101001111001111000000001101101110011010000100011111010011010010000101122212222121121212211212111112211211111222112112211221221122212111222122111111111111111", "positions_angstrom": [[0.819, 8.629, 12.113], [9.859, 9.466, 11.969], [5.942, 6.127, 9.044], [5.727, 4.44, 7.224], [4.295, 6.52, 12.838], [9.86, 3.636, 5.825], [4.069, 10.345, 7.563], [7.353, 7.906, 10.265], [0.805, 1.628, 11.8], [6.846, 3.849, 9.588], [5.497, 7.371, 12.075], [3.89, 1.062, 5.221], [5.192, 7.603, 6.009], [5.925, 1.031, 10.885], [0.949, 4.706, 9.875], [3.24, 5.754, 9.093], [1.617, 5.997, 9.132], [2.062, 2.992, 5.573], [9.553, 6.292, 5.983], [6.739, 4.906, 8.382], [4.602, 10.347, 6.018], [10.162, 10.208, 6.451], [0.714, 2.523, 7.761], [4.682, 3.587, 5.137], [3.867, 2.398, 7.479], [8.779, 8.936, 12.944], [2.29, 1.234, 12.247], [0.279, 1.008, 5.653], [8.877, 2.236, 9.022], [8.471, 8.644, 9.312], [3.622, 2.554, 5.86], [1.363, 7.317, 10.033], [4.84, 1.613, 11.973], [5.877, 8.341, 10.849], [6.201, 0.14, 6.186], [4.479, 6.776, 8.852], [1.337, 7.17, 11.669], [0.591, 1.506, 10.186], [4.22, 1.172, 8.505], [3.171, 1.144, 9.664], [7.399, 4.626, 5.249], [4.439, 8.884, 5.311], [8.222, 4.952, 7.696], [5.248, 6.187, 5.214], [5.669, 1.307, 9.286], [1.017, 6.368, 7.69], [5.783, 4.693, 5.632], [9.318, 7.638, 8.318], [0.29, 5.936, 12.012], [0.059, 4.486, 11.27], [3.907, 10.089, 13.486], [3.698, 1.118, 13.091], [10.247, 0.534, 12.344], [8.778, 4.847, 6.149], [5.977, 9.927, 11.142], [7.301, 9.563, 6.688], [8.658, 9.953, 5.91], [0.723, 3.251, 12.097], [2.85, 6.804, 12.045], [10.303, 7.266, 7.074], [7.34, 1.834, 11.153], [10.142, 0.188, 8.005], [4.367, 7.405, 7.379], [8.042, 2.961, 10.206], [7.586, 9.566, 8.291], [0.325, 8.695, 6.42], [10.347, 1.604, 8.772], [0.586, 2.57, 6.145], [9.046, 4.044, 10.92], [6.732, 8.081, 6.286], [9.477, 9.383, 10.347], [4.584, 8.085, 9.834], [8.52, 10.153, 20.242], [5.021, 7.43, 20.441], [1.522, 8.904, 21.827], [8.945, 4.861, 13.882], [3.263, 2.508, 22.25], [10.268, 1.068, 20.72], [5.014, 4.901, 20.244], [10.268, 6.317, 20.728], [3.242, 5.666, 18.292], [5.023, 8.904, 21.831], [3.327, 0.868, 18.542], [6.651, 0.944, 18.555], [6.769, 1.066, 20.728], [4.739, 3.095, 17.453], [6.767, 2.506, 22.256], [2.28, 8.336, 15.756], [-0.229, 10.199, 22.194], [1.519, 7.43, 20.439], [8.299, 9.084, 16.098], [8.576, 5.166, 18.185], [1.518, 2.18, 20.435], [-0.187, 8.891, 17.92], [8.515, 3.653, 21.832], [1.564, 9.781, 18.132], [1.28, 5.886, 16.428], [6.794, 6.657, 14.523], [3.266, 1.822, 16.764], [5.021, 0.751, 16.45], [1.515, 3.652, 21.828], [6.774, 10.2, 22.204], [4.028, 7.182, 14.267], [5.234, 6.169, 16.634], [3.271, 7.76, 22.25], [1.641, 0.565, 16.552], [5.113, 8.813, 16.126], [6.845, 7.752, 16.275], [7.553, 4.956, 15.097], [3.193, 6.506, 16.189], [10.268, 2.505, 22.252], [3.269, 6.317, 20.726], [8.52, 7.43, 20.44], [-0.003, 2.004, 16.786], [1.266, 4.858, 18.074], [8.518, 2.183, 20.438], [8.586, 9.991, 17.952], [7.155, 3.941, 17.29], [3.273, 10.202, 22.202], [-0.228, 7.758, 22.255], [6.215, 3.329, 14.907], [6.554, 2.054, 16.84], [5.026, 10.151, 20.246], [5.019, 2.179, 20.442], [6.787, 6.06, 18.714], [8.522, 8.904, 21.828], [6.768, 6.315, 20.729], [3.31, 8.771, 18.252], [-0.076, 2.173, 14.931], [3.268, 1.066, 20.725], [6.759, 4.948, 22.205], [1.525, 10.151, 20.241], [8.437, 1.216, 16.663], [5.015, 3.654, 21.83], [6.789, 8.827, 18.155], [-0.211, 0.82, 18.576], [5.006, 9.84, 18.073], [8.51, 4.903, 20.247], [6.773, 7.756, 22.256], [1.516, 4.901, 20.245], [5.208, 4.915, 18.12], [10.261, 4.948, 22.201], [3.264, 4.951, 22.202], [1.815, 3.094, 17.263], [3.749, 8.979, 14.896], [2.548, 9.68, 10.35], [10.276, 6.13, 18.686], [3.276, 4.73, 15.259], [0.615, 4.302, 14.561], [4.543, 3.87, 14.332], [9.941, 3.788, 17.628], [10.311, 7.623, 16.053], [3.674, 2.154, 14.344], [8.157, 6.817, 12.755], [8.372, 6.248, 16.521], [4.584, 4.93, 12.762], [3.4, 3.204, 10.7], [8.964, 10.773, 14.486]]}, "run_times": ["melt and quench of 2 cells with the learned potential PET-MAD, 64 runs (158 atoms): 2,685 to 6,241 s each on 4 vCPUs (AMD EPYC, Intel Xeon).", "r²SCAN relaxation, 125 runs (158 atoms): 138 to 780 s each on 16 vCPUs (AMD EPYC, Intel Xeon).", "HSE06 single point, 4 runs (158 atoms): 514 to 1,085 s each on 16 vCPUs (AMD EPYC, Intel Xeon)."]}